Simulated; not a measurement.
{"formula": "AgPdP2O7", "space_group": "C2", "property": "electric field gradients and quadrupole couplings", "method": {"name": "r²SCAN", "program": "dft", "known_error": "In our tests on 74 crystals, none a known magnet or with a U, 83 quadrupole couplings lay typically 10% from the measured ones, but small ones can be far off, and in four salts with nearly degenerate d orbitals Fe's Mössbauer splittings were mostly 1.6 to 3 times too large."}, "notes": ["The gradients are for atoms at rest. Vzz is the tensor's principal value of largest size. A coupling is the size of eQVzz/h, for the isotope's tabulated quadrupole moment Q (Stone, IAEA, INDC(NDS)-0833, 2021). A site's number counts its element's sites in the structure's order.", "The gradients are those of the magnetic state, whose order, uneven filling of the orbitals or slight distortion can give a site a gradient or an asymmetry that the structure's symmetry forbids. Where it makes a site's atoms differ, the largest is given. An NQR line leaves out the hyperfine field of that order, which would split it.", "The remaining notes are on the crystal's structure and ground state.", "r²SCAN can choose the wrong magnetic order, or give one to a crystal that really has none."], "caution": "Some of these results are doubtful; see the notes after them.", "values": {"sites": {"Ag": {"Vzz_1e21_V_per_m2": -4.45, "asymmetry": 0.32}, "Pd": {"Vzz_1e21_V_per_m2": null}, "P": {"Vzz_1e21_V_per_m2": 5.72, "asymmetry": 0.31}, "O1": {"Vzz_1e21_V_per_m2": 14.6, "asymmetry": 0.19, "Vzz_axis": "at 15° to its shortest bond (to P)", "isotope": "17O", "quadrupole_coupling_size_MHz": 9.02, "highest_NQR_line_MHz": 2.69}, "O2": {"Vzz_1e21_V_per_m2": -10.6, "asymmetry": 0.49, "Vzz_axis": "at 89° to its shortest bond (to P)", "isotope": "17O", "quadrupole_coupling_size_MHz": 6.56, "highest_NQR_line_MHz": 1.88}, "O3": {"Vzz_1e21_V_per_m2": 10.6, "asymmetry": 0.39, "Vzz_axis": "towards a neighbouring P", "isotope": "17O", "quadrupole_coupling_size_MHz": 6.58, "highest_NQR_line_MHz": 1.92}, "O4": {"Vzz_1e21_V_per_m2": -9.0, "asymmetry": 0.96, "Vzz_axis": "at 88° to its shortest bond (to P)", "isotope": "17O", "quadrupole_coupling_size_MHz": 5.57, "highest_NQR_line_MHz": 1.48}}}, "structure": {"cell": {"a": 6.896, "b": 8.82, "c": 4.496, "beta": 104.25}, "sites": [["Ag", "2a", 0, 0, 0], ["Pd", "2a", 0, 0.3873, 0], ["P", "4c", 0.2039, 0.7105, 0.4167], ["O", "2b", 0, 0.7585, 0.5], ["O", "4c", 0.1361, 0.2023, 0.2756], ["O", "4c", 0.1861, 0.5582, 0.2613], ["O", "4c", 0.2418, 0.8448, 0.2242]], "relaxed_in": "r²SCAN", "starting_structure": "a calculated one from the Open Quantum Materials Database"}, "ground_state": {"method": "r²SCAN", "program": "dft", "energy_above_hull_meV_per_atom": 40, "magnetic_order": "antiferromagnetic"}, "notes_on_the_results": {"notes": ["In 10²¹ V/m², Vzz comes out as −1.68 (asymmetry 0.29) at Pd. That isn't given as a value, since it's what is left of large parts that cancel, on which our codes have disagreed.", "By Löwdin's projections, O1's p orbital along the axis of Vzz holds 1.48 electrons, and the two across it 1.83 each on average; O2's p orbital along the axis of Vzz holds 1.84 electrons, and the two across it 1.60 each on average; O3's p orbital along the axis of Vzz holds 1.54 electrons, and the two across it 1.78 each on average. These counts move charge from anions to cations, so they compare only between sites with like neighbours, and to about 0.03 electron. In our tests such counts followed large changes of a gradient, but not always those of about 10%.", "Where the asymmetry is near 1, Vzz's sign and axis say little.", "The remaining notes are on the crystal's structure and ground state.", "Without a U, the gap in r²SCAN of a compound with moments on an open d shell can be several times too narrow."]}, "run_times": {"this_property": ["r²SCAN single point with electric field gradients (22 atoms, 360 k-points, spin-polarised): 50 s on 16 vCPUs (AMD EPYC).", "r²SCAN single point (22 atoms, 360 k-points, spin-polarised): 63 s on 16 vCPUs (AMD EPYC).", "Together these used 30 vCPU-minutes."]}}